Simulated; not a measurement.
{"formula": "K3Cu2Cl9", "space_group": "P-3m1", "property": "Bader charges", "method": {"name": "r²SCAN, with Bader's analysis of the density", "program": "our DFT code", "known_error": "In our tests on over 100 crystals, our DFT code's and VASP's mean charges of an element differed by 0.01 e in the median, and by about 0.3 e at most, in perchlorates, where our DFT code's match a calculation with all the electrons."}, "notes": ["Sites are numbered by element in the order of the structure's list, and are given only where an element's atoms differ by 0.05 e or more.", "A Bader charge is not an oxidation state: in a salt it's usually smaller, and in an alloy it also counts how the atoms share the space.", "Our own script averages the atoms' charges, and gives any maximum of the density on a bond between two like atoms of a non-metal or metalloid to those atoms.", "The remaining notes are on the crystal's structure and ground state.", "r²SCAN can choose the wrong magnetic order, or give one to a crystal that really has none."], "caution": "The crystal's structure or ground state is in some doubt; see the notes after the results.", "values": {"mean_charges_e": {"K": 0.89, "Cu": 1.1, "Cl": -0.54}, "charges_of_unlike_sites_e": {"Cl1": -0.58, "Cl2": -0.52}, "mean_basin_volumes_Å3": {"K": 21.0, "Cu": 9.5, "Cl": 28.2}}, "structure": {"cell": {"a": 6.796, "c": 8.394}, "sites": [["K", "1a", 0, 0, 0], ["K", "2d", "1/3", "2/3", 0.3467], ["Cu", "2d", "1/3", "2/3", 0.8288], ["Cl", "3e", 0.5, 0, 0], ["Cl", "6i", 0.1725, 0.8275, 0.6785]], "relaxed_in": "r²SCAN", "starting_structure": "a calculated one from the Alexandria database"}, "ground_state": {"method": "r²SCAN", "program": "our DFT code", "energy_above_hull_meV_per_atom": 39, "magnetic_order": "antiferromagnetic"}, "notes_on_the_results": {"notes": ["The remaining notes are on the crystal's structure and ground state.", "Without a U, the gap in r²SCAN of a compound with moments on an open d shell can be several times too narrow."]}, "run_times": {"this_property": ["Our DFT code, r²SCAN single point with Bader charges (14 atoms, 144 k-points, spin-polarised): 27 s on 16 vCPUs (Intel Xeon)."]}}